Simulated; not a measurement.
{"series": "on bare Ta(110): SiH₃L dissociates at its bond to L", "what_changes": "the ligand L", "about": "These values are gathered from the members' own records, and the series may have further members that aren't given here. A pair of members is compared in the methods that have both. The methods disagree on it if two put it in opposite orders, each by more than any stated margin, and it's otherwise too close to tell if one is within that margin. Signs are counted likewise. A percentage is null where the mean size is within the margin. Agreement between methods doesn't show that they're right.", "quantities": [{"quantity": "the largest rise on the whole way from the reactants to the products, any desorption included, in eV", "methods_and_checks": ["Plane-wave PAW DFT on slabs in the DFT code, with no zero-point terms. A learned potential proposed the structures, r²SCAN+rVV10 converged them, and any other method is a single point on those. This sort of step missed our check against measurements. Against 10 barriers from the gas to the dissociation of H₂, CH₄ and NH₃ on elemental metals, derived from experiments, r²SCAN+rVV10 was off by 0.34 eV on average (55% of their mean size), and too low in 9. Of 24 differences over 0.3 eV between those cases, r²SCAN+rVV10 had the right sign in 24, and was off by 0.26 eV (35%) on average. Most of the references are for a rigid face, where ours relaxes. That of H₂ on Ru is on the way in from the gas, where ours is a later saddle. No precursor was checked. RPBE has no dispersion term, so can put a state that dispersion binds, as it does a large adsorbed molecule, far too high. The methods' agreement is therefore also counted without it."], "members": [{"member": "NiPr₂", "note": "Its own record lists a doubt.", "r²SCAN+rVV10": 0.2, "rev-vdW-DF2": 0.2, "RPBE": 0.2}, {"member": "SiH₃", "note": "No saddle was found. Its own record lists a doubt.", "r²SCAN+rVV10": 0.0}]}, {"quantity": "the reaction energy, in eV", "methods_and_checks": ["Plane-wave PAW DFT on slabs in the DFT code, with no zero-point terms. A learned potential proposed the structures, r²SCAN+rVV10 converged them, and any other method is a single point on those. This sort of step missed our check against measurements. Against 10 barriers from the gas to the dissociation of H₂, CH₄ and NH₃ on elemental metals, derived from experiments, r²SCAN+rVV10 was off by 0.34 eV on average (55% of their mean size), and too low in 9. Of 24 differences over 0.3 eV between those cases, r²SCAN+rVV10 had the right sign in 24, and was off by 0.26 eV (35%) on average. Most of the references are for a rigid face, where ours relaxes. That of H₂ on Ru is on the way in from the gas, where ours is a later saddle. No precursor was checked. RPBE has no dispersion term, so can put a state that dispersion binds, as it does a large adsorbed molecule, far too high. The methods' agreement is therefore also counted without it."], "members": [{"member": "NiPr₂", "note": "Its own record lists a doubt.", "r²SCAN+rVV10": -3.6, "rev-vdW-DF2": -2.9, "RPBE": -1.15}, {"member": "SiH₃", "note": "Its own record lists a doubt.", "r²SCAN+rVV10": -4.49, "rev-vdW-DF2": -3.82, "RPBE": -2.95}], "agreement": {"margin": 0.03, "all methods but RPBE": {"on_each_member's_sign": {"agree": 2, "disagree": 0}, "on_each_pair's_order": {"agree": 1, "disagree": 0}}, "all methods": {"on_each_member's_sign": {"agree": 2, "disagree": 0}, "on_each_pair's_order": {"agree": 1, "disagree": 0}}, "rev-vdW-DF2 against r²SCAN+rVV10": {"on_each_member's_sign": {"agree": 2, "disagree": 0}, "on_each_pair's_order": {"agree": 1, "disagree": 0}, "mean_difference": 0.685, "mean_absolute_difference_as_percent_of_the_mean_size": 16.9, "mean_absolute_difference_in_changes_between_members_as_percent_of_their_mean_size": 3.4}, "RPBE against r²SCAN+rVV10": {"on_each_member's_sign": {"agree": 2, "disagree": 0}, "on_each_pair's_order": {"agree": 1, "disagree": 0}, "mean_difference": 2.0, "mean_absolute_difference_as_percent_of_the_mean_size": 49.3, "mean_absolute_difference_in_changes_between_members_as_percent_of_their_mean_size": 102.2}}}]}